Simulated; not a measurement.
{"formula": "BaAuAl2Sn", "space_group": "I4mm", "property": "electric field gradients and quadrupole couplings", "method": {"name": "r²SCAN", "program": "our DFT code", "known_error": "These runs use's own PAW data, which differ from the ground state's."}, "notes": ["The gradients are for atoms at rest. Vzz is the tensor's principal value of largest size. A coupling is the size of eQVzz/h, for the isotope's tabulated quadrupole moment Q (Stone, IAEA, INDC(NDS)-0833, 2021).", "Spin–orbit coupling is left out, which can move the gradients at and beside Au and Sn. In our tests it moved some heavy elements' by next to nothing, and Bi's in Bi₂Se₃ by over half."], "caution": "Some of these results are doubtful; see the notes after them.", "structure": {"cell": {"a": 4.587, "c": 11.646}, "sites": [["Ba", "2a", 0, 0, 0], ["Au", "2a", 0, 0, 0.3578], ["Al", "4b", 0, 0.5, 0.2568], ["Sn", "2a", 0, 0, 0.607]], "relaxed_in": "r²SCAN", "starting_structure": "a calculated one from the Open Quantum Materials Database"}, "values": {"sites": {"Ba": {"Vzz_1e21_V_per_m2": 5.37, "asymmetry": 0.0, "isotope": "137Ba", "quadrupole_coupling_size_MHz": 30.6, "highest_NQR_line_MHz": 15.3}, "Au": {"Vzz_1e21_V_per_m2": 6.06, "asymmetry": 0.0, "Vzz_axis": "along c", "isotope": "197Au", "quadrupole_coupling_size_MHz": 80.2, "highest_NQR_line_MHz": 40.1}, "Al": {"Vzz_1e21_V_per_m2": 2.41, "asymmetry": 0.12, "isotope": "27Al", "quadrupole_coupling_size_MHz": 8.55, "highest_NQR_line_MHz": 2.56}, "Sn": {"Vzz_1e21_V_per_m2": null}}}, "ground_state": {"method": "r²SCAN", "program": "our DFT code", "energy_above_hull_meV_per_atom": 34, "magnetic_order": "none"}, "repeats": [{"of": "a calculation of field gradients", "report": ["Where the record gives no value, any figure that this repeat has for it isn't a value either.", "Electric field gradients at Au, by VASP in r²SCAN, for the crystal at rest. Vzz is the tensor's principal value of largest size, in 10²¹ V/m², and η its asymmetry. C_Q is the size of eQVzz/h, for ¹⁹⁷Au, which has spin 3/2 and Q = +547 mb. Every atom is held where it was in our DFT code's calculation of the field gradients.", "Au: Vzz = +7.50 along c and η = 0, so ¹⁹⁷Au has C_Q = 99.2 MHz and its NQR line at 49.6 MHz.", "Vzz at other sites: Ba +5.13, Al +2.27, Sn +0.47. Vzz at Sn is unsure, since it changes much with the k-points.", "Spin–orbit coupling is left out, which can move the gradients at and beside Au and Sn.", "The number of sites follows from the structure, which the repeat holds, so it isn't checked.", "In our repeats of about 150 crystals, VASP's gradients of over 10²¹ V/m² at Os to Hg differed in size from those of our DFT code by a median 19%, and were the larger four times in five."]}], "notes_on_the_results": {"notes": ["In 10²¹ V/m², Vzz comes out as +0.14 (asymmetry 0.00) at Sn. That isn't given as a value, since it changes much with the k-points.", "At Au, a coarser mesh of k-points changes the gradient by 5%.", "By Löwdin's projections in our DFT code, Au's d orbitals hold 9.57 electrons, and dxy + dx²−y² − (dxz + dyz)/2 − dz² is −0.04, with z along the axis of Vzz. These counts move charge from anions to cations, so they compare only between sites with like neighbours, and to about 0.03 electron. A positive imbalance makes Vzz more positive, but uneven p orbitals, which aren't counted, often outweigh it.", "The gradient at Au is less sure than the known error says. Those of linear gold(I) were 11 to 38% too small, and those of square-planar gold(III) up to 1.9 mm/s off, most of all where the measured one is near zero.", "At Ba and Al, a coarser mesh of k-points may change the gradient by up to a quarter, or by 0.04 × 10²¹ V/m² where it is small."]}, "run_times": {"this_property": ["Our DFT code, r²SCAN single point with electric field gradients (5 atoms, 3,888 k-points): 24 s on 4 vCPUs (Intel Xeon).", "Our DFT code, r²SCAN single point with electric field gradients on a coarser k-mesh as a check (5 atoms, 1,600 k-points): 11 s on 4 vCPUs (AMD EPYC).", "Our DFT code, r²SCAN single point (5 atoms, 864 k-points): 14 s on 4 vCPUs (AMD EPYC).", "Together these used 3.3 vCPU-minutes."]}}